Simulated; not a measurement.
{"material": "ZrO2 with N on 3.12% of the anion sites and H on 3.12% of the anion sites, stress-free", "series": ["Fluorite oxides with 2 N on anion sites and 2 H on anion sites, in a cell of 32 formula units, stress-free: the host changes", "ZrO2 with 2 N on anion sites and 2 X on anion sites, in a cell of 32 formula units, stress-free: the element X changes", "ZrO2 with n N on anion sites and n H on anion sites, in a cell of 32 formula units, stress-free: the number n changes"], "method": "Plane-wave PAW DFT in our DFT code, with static nuclei, in a neutral periodic cell of 32 formula units, Zr32O60N2H2. Structures were searched with the learned potential PET-MAD, which also proposed the steps, and relaxed on r²SCAN+rVV10's forces at the k-point (¼, ¼, ¼). Values in r²SCAN, PBEsol and LDA are each relaxed again in that functional, on its own lattice, and HSE06's are single points on the r²SCAN+rVV10 structures. Energies, gaps and charges are taken on four k-points that include Γ, after a search for lower electronic states, which also tries spin in the main method, and in the others if the gap is narrow. A gap is between the last filled and the first empty level there, a defect's included. The smooth cutoff is centred at 570 eV, or 510 eV in HSE06. The cell's edges are free and its angles held, but for the monoclinic phase's own. The polar phase's long axis is a, its polar and spacer layers alternate along b, and its polar axis is c. Space groups are those of the pure oxides. Each phase was tested for a plateau by relaxing its atoms further, towards 0.001 eV/Å, and then its cell if they moved, and any fall of over 0.5 meV per formula unit was kept. Coordinations are Hoppe's effective ones, with their weighted bond lengths. PET-MAD tried each compensating vacancy or guest anion on each site in turn, separately in each stress-free phase. The search for the tetragonal phase leans against forms in which Hf and Zr lose their eighth bond, and of two searches for a sevenfold phase, one that keeps it whole is preferred to one that half collapses. Two cells' levels are lined up by the mean electrostatic potential at their O atoms. There is no vibrational, surface or interface energy.", "known_errors": ["The checks against measurements give mean differences, for r²SCAN+rVV10 unless another method is named. Our marks were set beforehand. A value's is in brackets, and changes between compositions or stresses have to be within 50% of their size, with 80% going the right way.", "The polar phase's lattice constants, against measured ones of HfO2 with Ce, Y or Zr and of ZrO2: 0.6% off on 16 values (mark 1%). This met our marks.", "The HSE06 gap, against a film of Hf0.5Zr0.5O2: 6% too high on 1 value (mark 10%). This met our marks.", "The tetragonal phase's energy over the monoclinic's at 0 K, against the heats of that change in hot HfO2 and ZrO2: 28% too high on 2 values (mark 30%); the change is 98% off. This missed our marks.", "Whether the dopants with which one lab found a high remanent polarisation (Y, La, Sr, Ba, Nd, Sm and Er) favour polar over monoclinic HfO2, at 6.25%, more than those with a low one (Al, Ga, In, Mg, Co and Ni): 42 of 42 pairs go the right way. This met our marks. The order within either group wasn't tested.", "Which way HfO2's phases move with more Y, Sr, Ba, Mg or Ce, against experiment: 5 of 6 go the right way. This met our marks. The wrong one is Mg's.", "Other dopants weren't checked, nor the effects of vacancies or strain.", "VASP's r²SCAN+rVV10 differs by 6% on 23 energies (of 36 meV per formula unit on average).", "In undoped crystals, on 33 energies (of 47 meV per formula unit on average), the differences from the RPA are 6% for r²SCAN+rVV10, 33% for r²SCAN, 13% for PBEsol, 35% for LDA and 50% for HSE06.", "A doped cell's stress-free phases are searched twice, the second time harder. So a lower form may remain.", "Another quasi-random arrangement of the dopants changed 84 energies between phases by 24% on average, and 28 meV per formula unit at most."], "energy_over_the_polar_phase_meV_per_formula_unit": {"monoclinic (P2₁/c)": {"r²SCAN+rVV10": -45.6, "r²SCAN": -61.6, "PBEsol": -63.0, "LDA": -50.6, "HSE06": -74.6, "methods_agree_on_the_sign": "yes"}, "antipolar orthorhombic (Pbca)": {"r²SCAN+rVV10": -11.5, "r²SCAN": -8.2, "PBEsol": -9.2, "LDA": -10.9, "HSE06": -6.0, "methods_agree_on_the_sign": "yes"}, "tetragonal (P4₂/nmc)": {"r²SCAN+rVV10": 19.0, "r²SCAN": 24.8, "PBEsol": 18.3, "LDA": 0.6, "HSE06": 26.3, "methods_agree_on_the_sign": "too close to tell"}}, "lowest_of_these": {"r²SCAN+rVV10": "monoclinic", "r²SCAN": "monoclinic", "PBEsol": "monoclinic", "LDA": "monoclinic", "HSE06": "monoclinic"}, "changes": {"from": "ZrO2, stress-free", "the monoclinic (P2₁/c) phase's energy over the polar phase's, in meV per formula unit": {"r²SCAN+rVV10": -11.4, "r²SCAN": -11.2, "PBEsol": -10.3, "LDA": -11.1, "HSE06": -11.9, "methods_agree_on_the_sign": "yes"}, "the antipolar orthorhombic (Pbca) phase's energy over the polar phase's, in meV per formula unit": {"r²SCAN+rVV10": 2.3, "r²SCAN": 1.8, "PBEsol": 2.0, "LDA": 2.3, "HSE06": 1.4, "methods_agree_on_the_sign": "too close to tell"}, "the tetragonal (P4₂/nmc) phase's energy over the polar phase's, in meV per formula unit": {"r²SCAN+rVV10": -7.8, "r²SCAN": -5.6, "PBEsol": -7.7, "LDA": -9.5, "HSE06": -5.4, "methods_agree_on_the_sign": "yes"}, "the polar phase's gap, in eV": {"r²SCAN+rVV10": -0.51, "r²SCAN": -0.5, "PBEsol": -0.47, "LDA": -0.52, "HSE06": -0.69, "methods_agree_on_the_sign": "yes"}, "the polar phase's last filled and first empty levels, in eV": {"HSE06": [0.62, -0.07]}}, "phases": {"polar orthorhombic (Pca2₁)": {"search": "PET-MAD relaxed 251 starts, of which 251 kept this phase, and r²SCAN+rVV10 refined 18.", "r²SCAN+rVV10": {"a_b_c_A": [5.265, 5.062, 5.098], "volume_per_cation_site_A3": 33.97, "by_element": {"Zr": {"coordination": 6.8, "bond_A": 2.147, "bader_charge_e": 2.67}, "O": {"coordination": 3.4, "bond_A": 2.145, "bader_charge_e": -1.35}, "N": {"coordination": 4.0, "bond_A": 2.136, "bader_charge_e": -1.68}, "H": {"coordination": 2.9, "bond_A": 2.206, "bader_charge_e": -0.65}}, "mean_anion_shifts_from_fluorite_A": {"tetragonal_along_a": 0.35, "polar_along_c": 0.28, "antipolar_along_c": 0.273}, "rms_shift_from_the_pure_phase_A": 0.05}, "r²SCAN": {"a_b_c_A": [5.281, 5.072, 5.112]}, "PBEsol": {"a_b_c_A": [5.25, 5.051, 5.085]}, "LDA": {"a_b_c_A": [5.207, 5.018, 5.046]}, "gap_eV": {"r²SCAN+rVV10": 3.89, "r²SCAN": 3.9, "PBEsol": 3.4, "LDA": 3.38, "HSE06": 4.83}, "lowest_sites_found": [{"what": "N", "bonded_sites": ["Zr", "Zr", "Zr", "Zr"]}, {"what": "H", "bonded_sites": ["Zr", "Zr", "Zr"]}, {"what": "N", "bonded_sites": ["Zr", "Zr", "Zr", "Zr"]}, {"what": "H", "bonded_sites": ["Zr", "Zr", "Zr"]}]}, "monoclinic (P2₁/c)": {"search": "PET-MAD relaxed 251 starts, of which 251 kept this phase, and r²SCAN+rVV10 refined 18.", "r²SCAN+rVV10": {"a_b_c_A": [5.31, 5.145, 5.217], "angles_deg": [90.0, 90.0, 99.5], "volume_per_cation_site_A3": 35.15, "by_element": {"Zr": {"coordination": 6.7, "bond_A": 2.143, "bader_charge_e": 2.66}, "O": {"coordination": 3.4, "bond_A": 2.143, "bader_charge_e": -1.34}, "N": {"coordination": 3.9, "bond_A": 2.139, "bader_charge_e": -1.69}, "H": {"coordination": 2.9, "bond_A": 2.169, "bader_charge_e": -0.63}}}, "r²SCAN": {"a_b_c_A": [5.336, 5.165, 5.216], "angles_deg": [90.0, 90.0, 99.7]}, "PBEsol": {"a_b_c_A": [5.303, 5.14, 5.201], "angles_deg": [90.0, 90.0, 99.9]}, "LDA": {"a_b_c_A": [5.257, 5.101, 5.168], "angles_deg": [90.0, 90.0, 99.8]}, "gap_eV": {"r²SCAN+rVV10": 3.81, "r²SCAN": 3.85, "PBEsol": 3.33, "LDA": 3.29, "HSE06": 4.75}, "last_filled_and_first_empty_levels'_shifts_from_the_polar_phase_eV": {"HSE06": [-0.08, -0.16]}, "lowest_sites_found": [{"what": "N", "bonded_sites": ["Zr", "Zr", "Zr", "Zr"]}, {"what": "N", "bonded_sites": ["Zr", "Zr", "Zr", "Zr"]}, {"what": "H", "bonded_sites": ["Zr", "Zr", "Zr"]}, {"what": "H", "bonded_sites": ["Zr", "Zr", "Zr"]}]}, "antipolar orthorhombic (Pbca)": {"search": "PET-MAD relaxed 251 starts, of which 251 kept this phase, and r²SCAN+rVV10 refined 18.", "r²SCAN+rVV10": {"a_b_c_A": [5.256, 5.036, 5.101], "volume_per_cation_site_A3": 33.75, "by_element": {"Zr": {"coordination": 6.8, "bond_A": 2.15, "bader_charge_e": 2.67}, "O": {"coordination": 3.4, "bond_A": 2.148, "bader_charge_e": -1.35}, "N": {"coordination": 4.0, "bond_A": 2.129, "bader_charge_e": -1.67}, "H": {"coordination": 2.9, "bond_A": 2.212, "bader_charge_e": -0.65}}}, "r²SCAN": {"a_b_c_A": [5.265, 5.049, 5.114]}, "PBEsol": {"a_b_c_A": [5.243, 5.025, 5.087]}, "LDA": {"a_b_c_A": [5.206, 4.99, 5.048]}, "gap_eV": {"r²SCAN+rVV10": 3.76, "r²SCAN": 3.76, "PBEsol": 3.25, "LDA": 3.23, "HSE06": 4.68}, "last_filled_and_first_empty_levels'_shifts_from_the_polar_phase_eV": {"HSE06": [-0.03, -0.18]}, "lowest_sites_found": [{"what": "N", "bonded_sites": ["Zr", "Zr", "Zr", "Zr"]}, {"what": "H", "bonded_sites": ["Zr", "Zr", "Zr"]}, {"what": "H", "bonded_sites": ["Zr", "Zr", "Zr"]}, {"what": "N", "bonded_sites": ["Zr", "Zr", "Zr", "Zr"]}]}, "tetragonal (P4₂/nmc)": {"search": "PET-MAD relaxed 251 starts, of which 251 kept this phase, and r²SCAN+rVV10 refined 18.", "r²SCAN+rVV10": {"a_b_c_A": [5.183, 5.078, 5.085], "volume_per_cation_site_A3": 33.46, "by_element": {"Zr": {"coordination": 6.8, "bond_A": 2.159, "bader_charge_e": 2.68}, "O": {"coordination": 3.4, "bond_A": 2.159, "bader_charge_e": -1.35}, "H": {"coordination": 3.1, "bond_A": 2.155, "bader_charge_e": -0.62}, "N": {"coordination": 3.8, "bond_A": 2.153, "bader_charge_e": -1.72}}, "rms_shift_from_the_pure_phase_A": 0.07, "share_of_Hf_and_Zr_with_eight_bonds_of_those_that_vacancies_allow": 1}, "r²SCAN": {"a_b_c_A": [5.208, 5.089, 5.096]}, "PBEsol": {"a_b_c_A": [5.158, 5.065, 5.072]}, "LDA": {"a_b_c_A": [5.094, 5.028, 5.034]}, "gap_eV": {"r²SCAN+rVV10": 3.87, "r²SCAN": 3.88, "PBEsol": 3.36, "LDA": 3.26, "HSE06": 4.75}, "last_filled_and_first_empty_levels'_shifts_from_the_polar_phase_eV": {"HSE06": [0.07, 0.0]}, "lowest_sites_found": [{"what": "H", "bonded_sites": ["Zr", "Zr", "Zr", "Zr"]}, {"what": "N", "bonded_sites": ["Zr", "Zr", "Zr", "Zr"]}, {"what": "N", "bonded_sites": ["Zr", "Zr", "Zr", "Zr"]}, {"what": "H", "bonded_sites": ["Zr", "Zr", "Zr", "Zr"]}]}, "non-polar orthorhombic (Pbcn)": {"search": "PET-MAD relaxed 611 starts, of which 42 kept this phase, and r²SCAN+rVV10 refined 7.", "not_found": "In r²SCAN+rVV10 it relaxed to a structure nearer to the tetragonal phase. It ended 0.07 Å rms from the pure tetragonal phase, with 0 atoms over 0.7 Å from its sites, and 4% of the way to the antipolar phase. That end lies at +24.9 meV per formula unit from the polar phase."}}, "r²SCAN+rVV10_structure_of_the_polar_phase": {"cell_A": [[10.531, 0.0, 0.0], [0.0, 10.124, 0.0], [0.0, 0.0, 10.196]], "fractional_positions": {"Zr": "0.0151 0.0054 0.0036; 0.0228 0.0212 0.5042; 0.9846 0.2429 0.2488; 0.9826 0.2313 0.7510; 0.0156 0.5064 0.9977; 0.0092 0.5166 0.4899; 0.9841 0.7349 0.2440; 0.9849 0.7405 0.7505; 0.2345 0.0085 0.2498; 0.2317 0.0117 0.7482; 0.2649 0.2404 0.9999; 0.2618 0.2415 0.4999; 0.2359 0.5082 0.2513; 0.2405 0.5111 0.7525; 0.2656 0.7430 0.0006; 0.2651 0.7430 0.5016; 0.5153 0.0088 0.0003; 0.5155 0.0100 0.4985; 0.4849 0.2422 0.2499; 0.4840 0.2408 0.7501; 0.5167 0.5070 0.0025; 0.5142 0.5064 0.5004; 0.4846 0.7415 0.2505; 0.4852 0.7429 0.7507; 0.7358 0.0078 0.2495; 0.7332 0.0067 0.7487; 0.7656 0.2417 0.0012; 0.7661 0.2413 0.4993; 0.7384 0.5123 0.2537; 0.7352 0.5060 0.7505; 0.7646 0.7406 0.9986; 0.7618 0.7374 0.5020", "O": "0.1347 0.1437 0.1258; 0.1191 0.1470 0.3715; 0.1144 0.1403 0.8802; 0.0671 0.4105 0.1791; 0.1802 0.4123 0.4307; 0.1818 0.4065 0.9245; 0.1344 0.6423 0.1240; 0.1186 0.6505 0.3739; 0.1339 0.6324 0.6243; 0.1163 0.6419 0.8745; 0.0664 0.9107 0.1825; 0.1782 0.9090 0.4287; 0.0690 0.9022 0.6733; 0.1817 0.9075 0.9298; 0.3845 0.1067 0.1252; 0.3664 0.1051 0.3757; 0.3850 0.1072 0.6252; 0.3649 0.1066 0.8753; 0.3162 0.3409 0.1790; 0.4332 0.3410 0.4280; 0.3150 0.3443 0.6791; 0.4325 0.3414 0.9293; 0.3849 0.6060 0.1266; 0.3647 0.6071 0.3774; 0.3863 0.6078 0.6269; 0.3662 0.6066 0.8767; 0.3170 0.8404 0.1793; 0.4320 0.8418 0.4298; 0.3166 0.8403 0.6804; 0.4336 0.8406 0.9302; 0.6346 0.1431 0.1253; 0.6173 0.1437 0.3751; 0.6337 0.1445 0.6254; 0.6153 0.1434 0.8752; 0.5666 0.4091 0.1796; 0.6835 0.4090 0.4320; 0.5677 0.4075 0.6803; 0.6835 0.4083 0.9294; 0.6354 0.6450 0.1274; 0.6118 0.6422 0.3774; 0.6349 0.6413 0.6271; 0.6156 0.6427 0.8765; 0.5672 0.9095 0.1801; 0.6871 0.9083 0.4281; 0.5676 0.9083 0.6770; 0.6826 0.9087 0.9285; 0.8842 0.1076 0.1257; 0.8692 0.1043 0.3762; 0.8784 0.1014 0.6269; 0.8659 0.1047 0.8755; 0.8169 0.3413 0.1805; 0.9338 0.3398 0.4302; 0.8240 0.3416 0.6780; 0.9335 0.3396 0.9293; 0.8839 0.6050 0.1202; 0.8862 0.6035 0.6287; 0.8653 0.6049 0.8749; 0.8197 0.8426 0.1771; 0.8186 0.8392 0.6786; 0.9333 0.8388 0.9289", "N": "0.1284 0.1490 0.6266; 0.8684 0.6175 0.3750", "H": "0.0648 0.4097 0.6856; 0.9322 0.8454 0.4281"}}, "run_times": ["one phase's search with PET-MAD, and its r²SCAN+rVV10 relaxations in our DFT code, 10 runs (96 atoms): 1,068 to 5,987 s each on 8 vCPUs (AMD EPYC, AMD EPYC 9755, Intel Xeon).", "tighter r²SCAN+rVV10 relaxations of the phases in our DFT code, 4 runs (96 atoms): 61 to 80 s each on 8 vCPUs (AMD EPYC 9755).", "r²SCAN+rVV10 single points in our DFT code, with a search for lower electronic states and Bader charges (96 atoms): 1,924 s on 8 vCPUs (AMD EPYC 9755).", "the phases, bands and saddle relaxed again in r²SCAN, in our DFT code, with steps from PET-MAD (96 atoms): 1,766 s on 8 vCPUs (AMD EPYC 9755).", "tighter r²SCAN relaxations of the phases in our DFT code (96 atoms): 240 s on 8 vCPUs (AMD EPYC 9755).", "r²SCAN single points in our DFT code, with a search for lower electronic states (96 atoms): 641 s on 8 vCPUs (AMD EPYC 9755).", "the phases, bands and saddle relaxed again in PBEsol, in our DFT code, with steps from PET-MAD (96 atoms): 1,087 s on 8 vCPUs (AMD EPYC 9755).", "tighter PBEsol relaxations of the phases in our DFT code (96 atoms): 155 s on 8 vCPUs (AMD EPYC 9755).", "PBEsol single points in our DFT code, with a search for lower electronic states (96 atoms): 214 s on 8 vCPUs (AMD EPYC 9755).", "the phases, bands and saddle relaxed again in LDA, in our DFT code, with steps from PET-MAD (96 atoms): 1,238 s on 8 vCPUs (AMD EPYC 9755).", "tighter LDA relaxations of the phases in our DFT code (96 atoms): 116 s on 8 vCPUs (AMD EPYC 9755).", "LDA single points in our DFT code, with a search for lower electronic states (96 atoms): 144 s on 8 vCPUs (AMD EPYC 9755).", "HSE06 single points in our DFT code, with a search for lower electronic states (96 atoms): 59 s on one H100."]}